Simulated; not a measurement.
{"formula": "La5Ge2Sb2", "space_group": "Cmce", "property": "Mössbauer parameters", "of": {"nucleus": "121Sb"}, "method": {"name": "r²SCAN+rVV10", "program": "dft", "known_error": "In our tests its isomer shifts missed 16 measured ones by 0.5 mm/s on average, and its quadrupole couplings missed 83 measured ones of various elements, three of them Sb's, by 10% in the median."}, "notes": ["The parameters are for atoms at rest. Velocities are for the γ ray of 37.13 keV. The coupling is eQVzz, for the ground level's tabulated quadrupole moment Q of −543 mb (Stone, IAEA, INDC(NDS)-0833, 2021).", "The hyperfine field rests on the calculated magnetic order, leaves out its orbital and dipolar parts, and isn't given as a value. At Sb in Pd₂MnSb it was 15% too large (Phys. Rev. C 13, OSTI 7362589).", "The isomer shift is against InSb, from the density at the nucleus by a straight line that is fitted to the measured shifts of 16 sites. In our tests that line put InSb itself at +0.47 mm/s, and not at zero. How well it ranks similar crystals hasn't been tested.", "Spin–orbit coupling is left out, which can move the gradients at and beside Sb. In our tests it moved some heavy elements' by next to nothing, and Bi's in Bi₂Se₃ by over half.", "The gradients are those of the magnetic state, whose order, uneven filling of the orbitals or slight distortion can give a site a gradient or an asymmetry that the structure's symmetry forbids.", "Where the asymmetry is near 1, the signs and Vzz's axis say little."], "caution": "The crystal's structure or ground state is in some doubt; see the notes after the results.", "structure": {"cell": {"a": 15.973, "b": 8.349, "c": 8.399}, "sites": [["La", "4a", 0, 0, 0], ["La", "16g", 0.1301, 0.1684, 0.3342], ["Ge", "8f", 0, 0.1361, 0.6356], ["Sb", "8d", 0.2044, 0, 0]], "relaxed_in": "r²SCAN+rVV10", "starting_structure": "a calculated one from the Alexandria database"}, "values": {"sites": {"Sb": {"isomer_shift_mm_per_s": 1.12, "quadrupole_coupling_mm_per_s": -2.3, "Vzz_1e21_V_per_m2": 5.24, "asymmetry": 0.95, "Vzz_axis": "at 90° to its shortest bond (to La)", "contact_hyperfine_field_T": null}}}, "ground_state": {"method": "r²SCAN+rVV10", "program": "dft", "energy_above_hull_meV_per_atom": 27, "magnetic_order": "ferromagnetic"}, "notes_on_the_results": {"notes": ["At Sb the calculation gives a contact hyperfine field of −1.9 T, counted as positive along the crystal's net spin moment.", "By Löwdin's projections, Sb's valence shell holds 1.54 s and 3.87 p electrons, of which the p orbital along the axis of Vzz holds 1.28 electrons, and the two across it 1.29 each on average. These counts move charge from anions to cations, so they compare only between sites with like neighbours, and to about 0.03 electron. In our tests an imbalance of under 0.2 electron followed the gradient poorly. In a few test crystals an s electron was worth about −19 mm/s of shift, and a p electron +1.", "The remaining notes are on the crystal's structure and ground state.", "DFT often gives a metal weak moments that the real one lacks, so this one's may not be real."]}, "run_times": {"this_property": ["r²SCAN+rVV10 single point with electric field gradients, 2 runs (18 atoms, spin-polarised): 86 s (180 k-points) and 1.9 min (320 k-points) on 16 vCPUs (AMD EPYC).", "r²SCAN+rVV10 single point (18 atoms, 180 k-points, spin-polarised): 86 s on 16 vCPUs (AMD EPYC).", "Together these used 77 vCPU-minutes."]}}